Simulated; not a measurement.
{"formula": "Ba3Ir2Ga3", "space_group": "Cmcm", "property": "electric field gradients and quadrupole couplings", "method": {"name": "r²SCAN", "program": "dft", "known_error": "These runs use's own PAW data, which differ from the ground state's."}, "notes": ["The gradients are for atoms at rest. Vzz is the tensor's principal value of largest size. A coupling is the size of eQVzz/h, for the isotope's tabulated quadrupole moment Q (Stone, IAEA, INDC(NDS)-0833, 2021). A site's number counts its element's sites in the structure's order.", "Spin–orbit coupling is left out, which can move the gradients at and beside Ir. In our tests it moved some heavy elements' by next to nothing, and Bi's in Bi₂Se₃ by over half."], "caution": "Some of these results are doubtful; see the notes after them.", "structure": {"cell": {"a": 4.339, "b": 12.692, "c": 15.706}, "sites": [["Ba", "4c", 0, 0.1351, 0.25], ["Ba", "8f", 0, 0.4364, 0.1039], ["Ir", "8f", 0, 0.2699, 0.6091], ["Ga", "4c", 0, 0.8284, 0.25], ["Ga", "8f", 0, 0.1795, 0.0379]], "relaxed_in": "r²SCAN", "starting_structure": "a calculated one from the Alexandria database"}, "values": {"sites": {"Ba1": {"Vzz_1e21_V_per_m2": -6.82, "asymmetry": 0.06, "isotope": "137Ba", "quadrupole_coupling_size_MHz": 38.9, "highest_NQR_line_MHz": 19.5}, "Ba2": {"Vzz_1e21_V_per_m2": -9.78, "asymmetry": 0.99, "isotope": "137Ba", "quadrupole_coupling_size_MHz": 55.8, "highest_NQR_line_MHz": 32.1}, "Ir": {"Vzz_1e21_V_per_m2": -11.6, "asymmetry": 0.53, "Vzz_axis": "at 60° to its shortest bond (to Ga)", "isotope": "191Ir", "quadrupole_coupling_size_MHz": 230, "highest_NQR_line_MHz": 120}, "Ga1": {"Vzz_1e21_V_per_m2": 13.0, "asymmetry": 0.52, "isotope": "69Ga", "quadrupole_coupling_size_MHz": 53.8, "highest_NQR_line_MHz": 28.0}, "Ga2": {"Vzz_1e21_V_per_m2": 5.45, "asymmetry": 0.8, "isotope": "69Ga", "quadrupole_coupling_size_MHz": 22.5, "highest_NQR_line_MHz": 12.4}}}, "ground_state": {"method": "r²SCAN", "program": "dft", "energy_above_hull_meV_per_atom": 39, "magnetic_order": "none"}, "notes_on_the_results": {"notes": ["By Löwdin's projections in the DFT code, Ir's d orbitals hold 8.17 electrons, and dxy + dx²−y² − (dxz + dyz)/2 − dz² is +0.08, with z along the axis of Vzz. These counts move charge from anions to cations, so they compare only between sites with like neighbours, and to about 0.03 electron. A positive imbalance makes Vzz more positive, but uneven p orbitals, which aren't counted, often outweigh it.", "The gradient at Ir is less sure than the known error says.", "At Ba1, Ba2, Ga1 and Ga2, a coarser mesh of k-points may change the gradient by up to a quarter, or by 0.04 × 10²¹ V/m² where it is small.", "Where the asymmetry is near 1, Vzz's sign and axis say little."]}, "run_times": {"this_property": ["r²SCAN single point with electric field gradients (16 atoms, 450 k-points): 81 s on 4 vCPUs (Intel Xeon).", "r²SCAN single point with electric field gradients on a coarser k-mesh as a check (16 atoms, 192 k-points): 36 s on 4 vCPUs (Intel Xeon).", "r²SCAN single point (16 atoms, 192 k-points): 28 s on 16 vCPUs (AMD EPYC).", "Together these used 15 vCPU-minutes."]}}